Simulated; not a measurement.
{"formula": "MgTiCo2", "space_group": "Fm-3m", "property": "magnetic ground state among collinear orders", "method": {"name": "r²SCAN", "program": "dft", "known_error": "On metals of V to Ni other than oxides and halides in our tests, it told rightly whether a magnet has a net moment or is an antiferromagnet in 82 of 96, made strong magnets' net moments 14% too large on average, and gave moments to 13 of 22 that have no magnetic order. Its competing phases and elements may have used any of our builds. Put on one zero, their energies agreed within 0.13 meV per atom in nine of ten, but about one magnetic run in fifty ended in another state."}, "notes": ["The moments are spins alone, and a site's is that within a sphere whose radius is about 0.4 of its atom's shortest bond.", "r²SCAN puts the magnetic metals Cr, Fe and Co too low in energy beside many of their compounds, so one that has been made can seem unstable, most of all where that element is among its competing phases.", "Plain r²SCAN's moments in the antiferromagnetic metals that we tested were about right where the measured ones are large, but 1 to 2 μB too high where those are about 2 μB or less. Plain r²SCAN also gives moments, small or large, to many metals that have no magnetic order."], "caution": "Some of these results are doubtful; see the notes after them.", "structure": {"cell": {"a": 5.955}, "sites": [["Mg", "4a", 0, 0, 0], ["Ti", "4b", 0.5, 0.5, 0.5], ["Co", "8c", 0.25, 0.25, 0.25]], "relaxed_in": "r²SCAN", "starting_structure": "a calculated one from the Alexandria database"}, "values": {"magnetic_order": "antiferromagnetic", "kind_of_order_is_decided_in_this_method": true, "net_moment_μB_per_formula_unit": 0.0, "site_moments_μB": {"Co": [1.15, -1.15]}, "list_of_orders": [{"order": "the ground state's order (spins opposed in 1/3 of the Co–Co pairs at 2.94 Å)", "energy_meV_per_magnetic_atom": -32}, {"order": "parallel spins on Co with Ti opposed (0.2 μB on Co)", "energy_meV_per_magnetic_atom": 0}, {"order": "spins opposed in half of the Co–Co pairs at 2.94 Å (0.4 μB on Co)", "energy_meV_per_magnetic_atom": 0.2}, {"order": "no moments", "energy_meV_per_magnetic_atom": 1.0}]}, "ground_state": {"method": "r²SCAN", "program": "dft", "energy_above_hull_meV_per_atom": 86}, "notes_on_the_results": {"notes": ["By their coarse meshes of k-points, the list's energies can be several meV off.", "Another structure of this formula, one from Alexandria in space group P4/mmm, lies 51 meV per atom below the crystal.", "Spins are opposed in 1/3 of the Co–Co pairs at 2.98 Å and in 2/3 at 4.21 Å. The spins form alternating (100) layers, 3.0 Å apart.", "This is the lowest state found from seven collinear starts. The list's distances and energies, per Co, are from rougher runs with fewer k-points, on the structure relaxed from parallel spins. With the two compared states relaxed and with the full k-points, this state lies 48 meV per Co below the state that parallel spins led to.", "In its magnetic order, a distortion strains the crystal by up to 1.6%, which is averaged out in the structure that is given."]}}